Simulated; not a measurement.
{"formula": "BiGeF5", "space_group": "P1", "property": "surface energy and band edges", "of": {"face": "(0 0 1)", "terminations": ["Ge, with 2 F at 0.92 Å beneath it as cut", "F, with Ge at 1.42 Å beneath it as cut"]}, "method": {"name": "r²SCAN on a slab", "program": "dft"}, "notes": ["The cut isn't flat, but goes round some atoms.", "The cut breaks 3.0 Bi–F (2.58 Å) bonds per nm², for the two new faces together.", "The slab's two sides differ, so its energy and stress are their means, and any pair of numbers is in the order of the terminations.", "The slab is bare and stoichiometric. A learned potential (PET-OMat) chose its cut.", "The values leave out spin–orbit coupling.", "The remaining notes are on the crystal's structure and ground state.", "Without spin–orbit coupling, the gap in r²SCAN of a compound of Pb, Bi or Po can be far wider than the real one, as it is in PbTe and Bi₂Te₃.", "With spin–orbit coupling a gap in r²SCAN is usually too narrow, so it needn't be nearer the real one than the gap without."], "caution": "Some of these results are doubtful; see the notes after them.", "structure": {"cell": {"a": 4.938, "b": 6.8, "c": 7.163, "alpha": 97.31, "beta": 107.9, "gamma": 93.8}, "sites": [["Bi", "1a", 0, 0, 0], ["Bi", "1a", 0.4874, 0.4942, 0.0231], ["Ge", "1a", 0.1819, 0.736, 0.4634], ["Ge", "1a", 0.7424, 0.2378, 0.561], ["F", "1a", 0.0941, 0.2777, 0.7887], ["F", "1a", 0.1046, 0.9684, 0.3376], ["F", "1a", 0.0682, 0.8384, 0.6738], ["F", "1a", 0.1177, 0.6597, 0.0518], ["F", "1a", 0.3078, 0.3032, 0.1862], ["F", "1a", 0.5937, 0.4268, 0.6988], ["F", "1a", 0.6308, 0.0429, 0.6954], ["F", "1a", 0.6102, 0.8367, 0.9966], ["F", "1a", 0.7506, 0.2293, 0.0717], ["F", "1a", 0.7841, 0.6256, 0.3326]], "relaxed_in": "r²SCAN", "starting_structure": "a calculated one from the Alexandria database", "slab": {"atoms": 42, "thickness_A": 20.2, "surface_cell": {"a": 4.94, "b": 6.8, "gamma": 93.8}}}, "values": {"mean_surface_energy_J_per_m2": null, "ionisation_energy_eV": null, "electron_affinity_eV": null}, "ground_state": {"method": "r²SCAN", "program": "dft", "energy_above_hull_meV_per_atom": 47, "magnetic_order": "none"}, "notes_on_the_results": {"notes": ["As cut, the slab has an electric field inside, from a polar cut or from charge that passes between its sides, and it wasn't relaxed. Another termination of this face needn't have one. Such a field tilts a slab's levels, and makes its energy depend on its thickness. So its figures are unreliable, and none is given as a value.", "The remaining notes are on the crystal's structure and ground state.", "The crystal's relaxation moved far from the starting structure."], "on_the_method": {"known_error": "None applies, since it gives no value."}}, "run_times": {"this_property": ["The learned potential PET-OMat, first guess at the structure, which DFT may not use (14 atoms): 7 s on 4 vCPUs (AMD EPYC).", "The learned potential PET-OMat, screening and relaxations of candidate slabs, 6 runs (at most 128 atoms): from 2.4 min (1 face) to 9.9 min (14 faces) on 16 vCPUs, summing to 25 min.", "r²SCAN single point, 28 runs: from 11 s (28 atoms, 45 k-points) to 14 min (168 atoms, 28 k-points, cell with vacuum) on 16 vCPUs, summing to 62 min.", "r²SCAN single point, 6 runs (14 atoms): from 15 s (48 k-points) to 26 s (75 k-points) on 4 vCPUs, summing to 2.0 min.", "r²SCAN single point with band energies, 2 runs (14 atoms, bands at 1 k-point): 10 s (24 k-points) and 13 s (40 k-points) on 4 vCPUs (Intel Xeon).", "HSE06 single point with band energies (14 atoms, 24 k-points, bands at 3 k-points): 15 s on 16 vCPUs (AMD EPYC).", "Together these used 23 vCPU-hours.", "These runs were for 9 cuts of its faces together."]}}